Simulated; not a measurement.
{"what": "The passage of one H atom through graphene with a 21.8° tilt boundary of pentagons and heptagons.", "series": ["Non-metal atoms through graphene with a 21.8° tilt boundary of pentagons and heptagons (the atom changes)", "H atoms through openings in graphene (the opening changes)"], "method": "Plane-wave PAW DFT in VASP 6.6.1, with Gaussian smearing of 0.05 eV, and a correction of the energy for the cell's dipole. Structures, and every value that names no other method, are from r²SCAN+rVV10 on a shifted 2×2 k-mesh, at its own lattice constant. Structures, paths and vibrations are on quicker settings (450 eV, coarser grids and softer datasets), and the values under energies are single points at 500 eV. At each minimum and top the next lower total moment was tried too. So was the next higher, if the free guest and the empty sheet have that much, if moments were opposed, or if the gap for turning a spin was under 1.2 eV. Where a low-lying state had two or more unpaired electrons on separate atoms, one start with those opposed was tried as well. The values of HSE06+D3(BJ), rev-vdW-DF2, RPBE+D3(0) are single points at those structures, from r²SCAN+rVV10's lowest spin state and any of another total within 0.4 eV, and not their own minima or saddles. D3 is added by the library dftd3, with no three-body term. Each value under energies includes the change that r²SCAN+rVV10 gave on a shifted 4×4 k-mesh. The periodic cell is neutral, with one guest, and the sheet free-standing, with no substrate or field. Spin is collinear, with no spin–orbit coupling. Energies are static, with no zero-point or thermal terms, except where they say so.", "search": "The learned potential PET-MAD-S 1.6 proposed the structures: it dropped the atom on up to ten spots of each face (or of one, where they're alike) and put it at 16 random places in the sheet, all within 2.3 Å of the defect's middle, and relaxed 3 ways through, of which 2 had their minima relaxed in DFT. The minima and tops given here were then relaxed in r²SCAN+rVV10, with every atom free and the cell fixed, by our own optimiser. A hop's images were roughly relaxed across it, each with a spring to its proposed place, and its saddle was then converged with no spring. A saddle's order was tested only in the guest's own vibrations. The atom was also dropped into the widest channel in r²SCAN+rVV10 itself, and straight over the potential's best landing if that lay within the sheet and no other drop had reached it. The potential disfavours an unbonded atom, so DFT also tried it in the widest straight channel, which promised no lower way. The path is the lowest over all those hops, which may be joined through copies by symmetry. Hops that looked far lower than the highest weren't climbed. No path was tried on which the atom stays behind in place of one of the sheet's, or carries one away, so a lower route may exist.", "lab_check": "This kind missed its only measured barrier: r²SCAN+rVV10 gives 4.2 eV for H through flat graphene, four times the 1.0 eV that one lab infers for it (Sun et al., arXiv:1912.09220), perhaps of another process. H's binding to graphene is within 3% of a value inferred from its lifetime on graphite, and Si's bond in graphene's vacancy within 4% of its imaged length. Six of seven observed sites or moments are right. The exception is H on h-BN, which is seen on B in a thin film, and here rests unbonded. Nothing is checked for the chalcogenides, or for a barrier at a defect.", "known_errors": "The search can miss a lower path or minimum. Two random cases that were searched again, harder and from another seed, gave the same within 1 meV, which is too few to say how often. The cell's size is still untested for atoms. The other functionals are at the main one's lattice constant, so part of their spread is strain. In graphene and h-BN, RPBE gains about 0.8 eV for each Å by which the sheet's bonds lengthen in all, which can be most of a low barrier, and rev-vdW-DF2 a third of that. ", "definitions": "A minimum counts if the guest has pulled none of the sheet's atoms from its place and lies within 3.1 Å of the defect's axis, or else only where no other was found. A landing is the lowest such one that an atom dropped from that side relaxed into, which can lie within the sheet, or any lower one on the paths at over 0.5 Å from the middle on that side, if the way from there has the same top. A barrier is the path's top over that landing, so it leaves out the energy to get away again afterwards. The binding energy is the free atom's and the empty sheet's, less that of the deepest minimum that counts, which needn't lie on the path. A height is over the sheet's middle plane, as that lies about the atom. ", "empty_sheet": {"cell": "C96", "lattice_constant_A": 2.456, "faces_are_alike": true, "widest_straight_channel_radius_to_the_nuclei_A": 1.54, "cell_moment_muB": 0, "about": "The cell holds two opposed boundaries, 9.7 Å apart. Its sides were relaxed beforehand in another program (our DFT code), and scaled to this lattice constant."}, "free_atom_moment_muB": {"r²SCAN+rVV10": 1.0, "HSE06+D3(BJ)": 1.0, "rev-vdW-DF2": 1.0, "RPBE+D3(0)": 1.0}, "outcome": "In r²SCAN+rVV10 the top lies 1.3 eV over the free atom, so a landed atom leaves the sheet more easily than it passes, unless leaving has as high a barrier, which wasn't calculated.", "energies": {"barrier_from_above_eV": {"r²SCAN+rVV10": 2.98, "HSE06+D3(BJ)": 3.19, "rev-vdW-DF2": 3.04, "RPBE+D3(0)": 2.91}, "binding_energy_eV": {"r²SCAN+rVV10": 1.63, "HSE06+D3(BJ)": 1.59, "rev-vdW-DF2": 1.8, "RPBE+D3(0)": 1.76}, "top_over_the_free_atom_eV": {"r²SCAN+rVV10": 1.35, "HSE06+D3(BJ)": 1.6, "rev-vdW-DF2": 1.24, "RPBE+D3(0)": 1.16}, "deepest_minimum_over_half_a_molecule_of_H₂_eV": {"r²SCAN+rVV10": 0.69, "HSE06+D3(BJ)": 0.67, "rev-vdW-DF2": 0.63, "RPBE+D3(0)": 0.53}, "top_over_half_a_molecule_of_H₂_eV": {"r²SCAN+rVV10": 3.68, "HSE06+D3(BJ)": 3.86, "rev-vdW-DF2": 3.66, "RPBE+D3(0)": 3.44}, "deepest_minimum_over_an_adatom_on_the_perfect_sheet_eV": {"r²SCAN+rVV10": -0.78, "HSE06+D3(BJ)": -0.82, "rev-vdW-DF2": -0.85, "RPBE+D3(0)": -0.93}, "top_over_an_adatom_on_the_perfect_sheet_eV": {"r²SCAN+rVV10": 2.2, "HSE06+D3(BJ)": 2.37, "rev-vdW-DF2": 2.19, "RPBE+D3(0)": 1.99}}, "the_guest's_vibrations_per_cm": {"about": "Harmonic, and negative where imaginary. The sheet is held still, so the top's lowest, which is taken as the one along the path, can be real. Those under about 100, or 200 for H, are within the noise.", "at_the_landing_from_above": [1048, 1145, 2761], "at_the_top": [-537, 1284, 2211]}, "what_zero_point_energy_would_add_to_the_barrier_eV": -0.09, "rates": {"about": "Passages a second of an atom at the upper landing, by harmonic transition-state theory with no tunnelling: the prefactor times exp(−barrier/kT). The prefactor has only the guest's own vibrations and zero-point energy, with the sheet held still and soft or imaginary modes taken as at least 50 cm⁻¹, so it's rough, by a factor of ten or more. It leaves out getting away on the far side, and the atom's leaving, pairing or etching the sheet by easier ways.", "at_25_C": {"log10_of_the_prefactor_per_s": 14.3, "log10_of_the_rate_per_s": {"r²SCAN+rVV10": -36.1, "HSE06+D3(BJ)": -39.6, "rev-vdW-DF2": -37.1, "RPBE+D3(0)": -34.9}, "spread_in_decades": 4.7}, "at_400_C": {"log10_of_the_prefactor_per_s": 13.8, "log10_of_the_rate_per_s": {"r²SCAN+rVV10": -8.5, "HSE06+D3(BJ)": -10.1, "rev-vdW-DF2": -9.0, "RPBE+D3(0)": -8.0}, "spread_in_decades": 2.1}}, "landing_from_above": {"height_A": 1.46, "nearest_neighbours_A": {"C": [1.11]}, "moment_in_the_guest's_paw_sphere_muB": 0.0, "guest_bader_charge_e": 0.07, "largest_move_of_a_sheet_atom_A": 0.74, "cell_moment_muB": 0}, "top_of_the_path": {"height_A": 0.03, "nearest_neighbours_A": {"C": [1.13, 1.3]}, "moment_in_the_guest's_paw_sphere_muB": 0.02, "guest_bader_charge_e": 0.13, "largest_move_of_a_sheet_atom_A": 1.13, "sheet_bonds_opened": ["C–C from 1.49 to 2.39 Å"], "cell_moment_muB": {"r²SCAN+rVV10": 1.0, "HSE06+D3(BJ)": 1.0, "rev-vdW-DF2": 1.0, "RPBE+D3(0)": 1.0}, "energy_of_deforming_the_sheet_alone_eV": 4.12}, "held_in_the_widest_channel": {"about": "In r²SCAN+rVV10 on the quicker settings, with the atom held at the height at which that is narrowest, and all else roughly relaxed on a spring. It needn't be a minimum or a saddle.", "over_the_free_atom_eV": 2.1}, "path": {"about": "From above to below, in r²SCAN+rVV10 on the quicker settings and the coarser mesh. Energies count from the landing from above, and the images' include the smearing's entropy. Images are only roughly relaxed, on springs, and can lie a few per cent over a saddle. Of two humps in a hop that mirror each other only one was climbed.", "steps": [{"minimum_eV": 0.0, "height_A": 1.46, "nearest_neighbours_A": {"C": [1.11]}}, {"hop": "not climbed, as it looked far lower than the highest"}, {"minimum_eV": 0.65, "height_A": 1.41, "nearest_neighbours_A": {"C": [1.12]}}, {"hop": "not climbed, as it looked far lower than the highest"}, {"minimum_eV": 0.22, "height_A": 1.38, "nearest_neighbours_A": {"C": [1.11]}}, {"hop": "climbed", "top_eV": 3.07, "images_height_A": [1.38, 1.29, 0.98, 0.56, 0.03, -0.47, -0.94, -1.22, -1.31], "images_eV": [0.22, 0.51, 1.52, 2.73, 3.07, 2.73, 1.43, 0.49, 0.22], "images_cell_moment_muB": [0.9, 0.9, 0.9, 0.0, 1.0, 0.0, 0.9, 0.9, 0.9]}, {"minimum_eV": 0.22, "height_A": -1.31, "nearest_neighbours_A": {"C": [1.11]}}, {"hop": "not climbed, as it looked far lower than the highest"}, {"minimum_eV": 0.65, "height_A": -1.33, "nearest_neighbours_A": {"C": [1.12]}}, {"hop": "not climbed, as it looked far lower than the highest"}, {"minimum_eV": 0.0, "height_A": -1.36, "nearest_neighbours_A": {"C": [1.11]}}], "crosses_this_far_from_the_axis_A": 1.2}, "structures": {"about": "Cartesian positions in Å, from r²SCAN+rVV10, of the guest and then of 30 of the sheet's atoms about its way.", "cell": [[13.058, 0.0, 0.0], [0.0, 19.357, 0.0], [0.0, 0.0, 14.0]], "empty": ["C -3.27 2.38 0.03", "C -2.79 1.11 0.04", "C -1.43 0.72 0.04", "C 0.95 1.39 0.03", "C -0.44 1.71 0.03", "C 5.10 -0.72 0.04", "C 1.84 2.52 0.02", "C 1.38 3.87 0.01", "C -2.31 3.41 0.01", "C -0.92 3.08 0.02", "C 0.00 4.16 0.01", "C 3.74 -1.11 0.04", "C 3.26 2.38 0.03", "C 3.26 -2.38 0.03", "C 4.22 -3.41 0.02", "C -2.31 -3.41 0.02", "C 2.89 0.00 0.04", "C 1.50 0.00 0.03", "C 3.74 1.11 0.04", "C 5.10 0.72 0.04", "C 1.84 -2.52 0.02", "C -0.44 -1.71 0.03", "C 0.95 -1.39 0.03", "C -0.92 -3.08 0.02", "C 0.00 -4.16 0.01", "C 1.38 -3.87 0.01", "C -1.43 -0.72 0.04", "C -3.64 0.00 0.04", "C -2.79 -1.11 0.04", "C -3.27 -2.38 0.03"], "landing_from_above": ["H -1.26 -0.69 1.88", "C -3.27 2.37 0.11", "C -2.78 1.10 0.30", "C -1.43 0.75 0.38", "C 0.95 1.38 0.22", "C -0.45 1.72 0.23", "C 5.09 -0.73 0.17", "C 1.84 2.52 0.15", "C 1.38 3.87 0.05", "C -2.31 3.40 0.03", "C -0.92 3.08 0.08", "C 0.00 4.16 0.01", "C 3.74 -1.11 0.18", "C 3.26 2.38 0.16", "C 3.25 -2.38 0.08", "C 4.21 -3.41 0.01", "C -2.32 -3.41 0.24", "C 2.89 0.00 0.23", "C 1.50 0.01 0.23", "C 3.74 1.11 0.22", "C 5.10 0.72 0.19", "C 1.84 -2.53 0.07", "C -0.42 -1.73 0.29", "C 0.93 -1.39 0.18", "C -0.91 -3.08 0.19", "C 0.00 -4.16 0.03", "C 1.38 -3.87 0.00", "C -1.40 -0.71 0.78", "C -3.64 -0.01 0.40", "C -2.82 -1.11 0.56", "C -3.28 -2.37 0.36"], "top_of_the_path": ["H 1.05 -0.64 0.55", "C -3.24 2.37 0.33", "C -2.75 1.10 0.44", "C -1.37 0.70 0.51", "C 1.00 1.62 0.79", "C -0.42 1.77 0.58", "C 5.06 -0.72 0.53", "C 1.90 2.69 0.61", "C 1.42 3.98 0.32", "C -2.30 3.43 0.25", "C -0.90 3.13 0.37", "C 0.02 4.21 0.25", "C 3.70 -1.09 0.69", "C 3.31 2.47 0.63", "C 3.23 -2.38 0.40", "C 4.19 -3.40 0.16", "C -2.37 -3.47 0.05", "C 2.93 0.11 0.95", "C 1.61 0.41 1.08", "C 3.81 1.18 0.79", "C 5.12 0.74 0.57", "C 1.82 -2.66 0.27", "C -0.53 -1.86 0.27", "C 0.84 -1.72 0.30", "C -0.99 -3.20 0.10", "C -0.04 -4.24 -0.02", "C 1.36 -3.98 0.05", "C -1.42 -0.77 0.40", "C -3.62 -0.01 0.38", "C -2.78 -1.13 0.34", "C -3.29 -2.39 0.17"]}, "run_times": ["r²SCAN+rVV10 relaxations of the perfect sheet's unit in VASP, at eight lattice constants (2 atoms): 292 s on 8 vCPUs (AMD EPYC).", "r²SCAN+rVV10 relaxation in VASP, with any trials of other spin states, 8 runs (96 to 97 atoms): 1,489 to 6,310 s each on 16 vCPUs (AMD EPYC, Intel Xeon).", "a search for resting places and paths, by the learned potential PET-MAD-S 1.6 (97 atoms): 727 s on 8 vCPUs (Intel Xeon).", "r²SCAN+rVV10 relaxation of one image across its path, in VASP, 20 runs (97 atoms): 1,015 to 8,324 s each on 16 vCPUs (AMD EPYC, Intel Xeon).", "r²SCAN+rVV10 search for a saddle in VASP, with the guest's vibrations and any trials of other spin states there, 3 runs (97 atoms): 6,115 to 10,940 s each on 16 vCPUs (AMD EPYC, Intel Xeon).", "single points in VASP, with any trials of other spin states, by r²SCAN+rVV10, rev-vdW-DF2, RPBE+D3(0), 3 runs (96 to 97 atoms): 6,090 to 17,173 s each on 16 vCPUs (AMD EPYC).", "single points in VASP, with any trials of other spin states, by r²SCAN+rVV10, HSE06+D3(BJ), 3 runs (96 to 97 atoms): 2,837 to 10,725 s each on 32 vCPUs (AMD EPYC).", "single points in VASP, with any trials of other spin states, by r²SCAN+rVV10 (96 atoms): 1,644 s on 16 vCPUs (AMD EPYC).", "the guest's vibrations by finite differences, in r²SCAN+rVV10, in VASP (97 atoms): 1,471 s on 16 vCPUs (AMD EPYC).", "single points in VASP, with any trials of other spin states, by r²SCAN+rVV10, rev-vdW-DF2, RPBE+D3(0), 2 runs (1 to 2 atoms): 160 to 464 s each on 8 vCPUs (AMD EPYC).", "single points in VASP, with any trials of other spin states, by r²SCAN+rVV10, HSE06+D3(BJ), 2 runs (1 to 2 atoms): 166 to 268 s each on 8 vCPUs (AMD EPYC).", "single points in VASP, with any trials of other spin states, by r²SCAN+rVV10 (1 atoms): 94 s on 8 vCPUs (AMD EPYC).", "r²SCAN+rVV10 relaxation in VASP, with any trials of other spin states (2 atoms): 126 s on 8 vCPUs (AMD EPYC)."]}